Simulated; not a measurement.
{"formula": "U2RuC2", "space_group": "I4/mmm", "property": "electron–phonon coupling and superconductivity", "method": {"name": "An attempt at harmonic phonons and their coupling to the electrons by linear response in r²SCAN, without spin–orbit coupling", "program": "dft", "known_error": "In our tests, several metals that have been made had an imaginary phonon in PBEsol, and of the 48 that didn't, three had one in r²SCAN. None of those had U or a heavier element."}, "notes": ["The run wasn't on the structure given, but on the one to which it relaxes again in r²SCAN without moments.", "The remaining notes are on the crystal's structure and ground state.", "A partly filled 5f shell has several states in r²SCAN, and a calculation can end in one that is up to 0.1 eV per atom above the lowest, with another gap and another ranking of the magnetic orders. In our tests, r²SCAN's volumes for metals with moments on uranium ran from 4% too small to 7% too large. In our tests against measurement, r²SCAN bound uranium's carbides too weakly, by 0.05 to 0.3 eV per atom, and most where they have least carbon.", "DFT can miss strong correlation in the 5f bands of uranium, so the real states at the Fermi level may be quite different.", "r²SCAN can give a metal moments that are too large, or that the real one lacks, and can choose the wrong order."], "caution": "The crystal's structure or ground state is in some doubt; see the notes after the results.", "values": {"electron_phonon_coupling_lambda": null, "superconducting_temperature_K": null}, "structure": {"cell": {"a": 3.429, "c": 12.67}, "sites": [["U", "4e", 0, 0, 0.3551], ["Ru", "2a", 0, 0, 0], ["C", "4e", 0, 0, 0.1713]], "relaxed_in": "r²SCAN", "starting_structure": "a calculated one from the Materials Project"}, "ground_state": {"method": "r²SCAN", "program": "dft", "energy_above_hull_meV_per_atom": 0, "magnetic_order": "antiferromagnetic"}, "notes_on_the_results": {"notes": ["No value is given. The ground state has moments, which a run in PBEsol didn't keep, and this calculation is of the crystal without them. r²SCAN treats the f electrons of U as ordinary band electrons, which is wrong where they are nearly localised.", "In r²SCAN it has an imaginary harmonic phonon, of 1.7i meV at q = (0, 0, 1) in the reciprocal axes of the cell that is given, which is small enough to be an error of the meshes or the functional. Over the two modes of that frequency, C has 53% of the atoms' mean square displacement and U 47%. That displacement is 100% in the plane of a and b. Of the mean square motion between C and its nearest neighbours (Ru and U), nearly all is across the bonds. There were 3 runs, in which the phonons' mesh, the k-points and the Fermi surface's mesh stood for supercells of the following widths. At 12, 37 and 99 Å, some phonons came out imaginary between the calculated wavevectors. At 14, 27 and 110 Å, a calculated phonon was imaginary, at 1.7i meV. At 14, 41 and 110 Å, the same happened.", "The remaining notes are on the crystal's structure and ground state.", "The ground state's moments on uranium are the spins alone, without the orbital moments that spin–orbit coupling brings. The real moments on uranium, and their order, may be quite different, and in many such metals they vanish."]}, "run_times": {"this_property": ["r²SCAN single point, 2 runs (5 atoms): 6 s (147 k-points) and 19 s (1,200 k-points) on 4 vCPUs (Intel Xeon).", "r²SCAN relaxation (5 atoms, 512 k-points, 7 steps): 21 s on 4 vCPUs (AMD EPYC).", "r²SCAN DFPT electron–phonon coupling with its ground state, Boltzmann resistivity and Eliashberg equations, completed despite an imaginary phonon, 2 runs (5 atoms): 40 min (675 k-points, 25-point q-mesh, 12,800-point fine k- and q-mesh) and 47 min (864 k-points, 32-point q-mesh, 16,384-point fine k- and q-mesh) on 60 vCPUs (Intel Xeon).", "r²SCAN DFPT electron–phonon coupling with its ground state, Boltzmann resistivity and Eliashberg equations, completed despite an imaginary phonon (5 atoms, 256 k-points, 32-point q-mesh, 16,384-point fine k- and q-mesh): 1.9 h on 16 vCPUs (Intel Xeon).", "Together these used 118 vCPU-hours."]}}